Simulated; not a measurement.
{"formula": "Cr2O3", "space_group": "R-3c", "property": "relaxed structure and ground state", "method": {"name": "B3LYP", "program": "dft", "in_general": "The crystal is relaxed with density functional theory in a plane-wave PAW code, using B3LYP, a hybrid functional that was fitted to molecules, with a fifth of exact exchange, with spin. DFT starts from a learned potential's guess (PET-MAD or PET-OMat) where that lies near the starting structure, and from the starting structure too where the guess goes far. A few collinear magnetic orders are tried wherever a moment survives, and the relaxation keeps the starting symmetry unless such an order lowers it. All this is at 0 K, for perfectly ordered crystals, without zero-point energy, spin–orbit coupling, a Hubbard U or long-range dispersion forces. Here r²SCAN relaxes each crystal first and searches its magnetic orders. B3LYP then relaxes it again on a coarser k-mesh, and its energy is corrected to the usual mesh by the change that r²SCAN shows between the two. In HSE06, where we tested it, that leaves an error of about 2 meV per atom in an insulator, and up to 20 in a metal. Where both functionals give a crystal no moments and a gap of over 0.15 eV, and r²SCAN shows that the coarser mesh displaces its structure, that is corrected in the same way."}, "values": {"volume_Å3_per_atom": 9.86, "density_g_per_cm3": 5.12, "formation_energy_eV_per_atom": -2.48, "band_gap_eV": 4.6, "least_direct_gap_eV": 4.65, "magnetic_order": "antiferromagnetic", "net_spin_moment_μB_per_formula_unit": 0.0, "largest_atomic_spin_moment_μB": 2.42}, "structure": {"cell": {"a": 4.991, "c": 13.712}, "sites": [["Cr", "12c", 0, 0, 0.1525], ["O", "18e", 0.3055, 0, 0.25]], "relaxed_in": "B3LYP", "starting_structure": "a measured one from the Crystallography Open Database", "before_relaxation": {"space_group": "R-3c", "cell": {"a": 4.957, "c": 13.592}, "sites": [["Cr", "12c", 0, 0, 0.1525], ["O", "18e", 0.3057, 0, 0.25]]}}, "measured": ["Measured at an unlisted temperature: a = 4.957 Å and c = 13.592 Å (Sawada, Materials Research Bulletin, 1994; COD 9015000). The relaxed volume is 2.3% larger. In the measured cell, the relaxed fractional coordinates put every atom within 0.01 Å of its measured place."], "notes_on_the_results": {"notes": ["Relaxed Cr₂O₃: space group R-3c, 10 atoms in the primitive cell, 9.86 Å³ per atom, 5.12 g/cm³", "Neighbours: Cr has 6 O (3 at 1.98 and 3 at 2.03 Å) [CrO₆ octahedron, angles 81 to 99°]. O has 4 Cr (2 at 1.98 and 2 at 2.03 Å). The shortest Cr–Cr distance is 2.67 Å.", "Formation energy: −2.480 eV per atom, from antiferromagnetic bcc Cr (space group Im-3m) and O₂ molecules.", "Magnetism: antiferromagnetic, with no net moment. Spins are opposed in all of the Cr–Cr pairs at 2.67 Å and in all at 2.91 Å. The spins form alternating (012) layers, 1.4 to 2.2 Å apart. The moments within atomic spheres, whose radii are about 0.4 of each atom's shortest bond and so grow with it, are Cr ±2.42 μB. r²SCAN searched the magnetic orders from 12 collinear starts, and its best with opposed spins was then relaxed in B3LYP, as were parallel spins. In B3LYP it lies 58 meV per Cr below them. In r²SCAN itself, the best order with opposed spins lies 72 meV per Cr below parallel spins.", "r²SCAN had relaxed the crystal to 9.63 Å³ per atom.", "Band gap (B3LYP): 4.60 eV, indirect, from a point near k = (0.18, 0.18, 0) to a point near k = (0, 0.37, 0.67). The least direct gap is 4.65 eV, at the zone-boundary point k = (0, 0.5, 1). On this structure r²SCAN's gap is 2.56 eV, and its least direct gap is 2.61 eV. Here k is in the reciprocal axes of the conventional cell."]}, "run_times": {"this_calculation": ["r²SCAN single point, 19 runs: from 2 s (10 atoms, 4×4×4 k-mesh, light settings) to 32 s (10 atoms, 432 k-points, spin-polarised) on 4 vCPUs, summing to 3.2 min.", "r²SCAN relaxation, 2 runs (10 atoms, spin-polarised, 6 steps): 28 s (108 k-points) and 44 s (98 k-points) on 4 vCPUs (Intel Xeon).", "r²SCAN relaxation (20 atoms, 60 k-points, spin-polarised, 6 steps): 23 s on 16 vCPUs (Intel Xeon).", "B3LYP single point, 4 runs (10 atoms, 4×4×4 k-mesh, spin-polarised): 20 to 56 s each on 16 vCPUs (Intel Xeon), summing to 2.1 min.", "PBEsol+U single point, 2 runs (10 atoms, 3×3×3 k-mesh, spin-polarised): 3 s each on 4 vCPUs (Intel Xeon).", "B3LYP relaxation, 2 runs (10 atoms, 4×4×4 k-mesh, spin-polarised, 4 steps): 62 to 68 s each on 16 vCPUs (Intel Xeon).", "r²SCAN single point with band energies (10 atoms, 432 k-points, bands at 92 k-points, spin-polarised): 39 s on 16 vCPUs (Intel Xeon).", "r²SCAN single point with band energies, 2 runs (10 atoms, 432 k-points, spin-polarised): 29 s (bands at 12 k-points) and 97 s (bands at 42 k-points) on 4 vCPUs (Intel Xeon).", "B3LYP single point with band energies (10 atoms, 108 k-points, bands at 4 k-points, spin-polarised): 2.4 min on 16 vCPUs (Intel Xeon).", "Together these used 2.5 vCPU-hours."]}}